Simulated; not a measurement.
{"formula": "GeTe", "space_group": "Fm-3m", "property": "permittivity and refractive index", "units": {}, "notes": ["The starting structure is a calculated one from the Materials Project, with 2 atoms in the primitive cell.", "At room temperature the crystal is rhombohedral, so a measurement may be of that form and not of this one.", "A method without structure_from relaxed the crystal itself. Its time sums all of its runs on this crystal, with any search of magnetic orders. A method with structure_from starts from that ground state, whose runs its time leaves out, and so does one with relaxed_again_from, which then relaxes the crystal by its own method. Runs on elements and free atoms, which many crystals share, are mostly left out too. Machines differ, so like runs' times can differ severalfold. K-points are counted before symmetry."], "caution": "Some of these results are doubtful; see the notes after them.", "calculated": {"GGAs": [{"method": "BLYP", "program": "dft", "structure_from": "BLYP", "calculation": "the dielectric response", "qualified_as": {"refractive index": "of the electrons alone, at long wavelengths", "birefringence": "of the electrons alone, at long wavelengths; in size"}, "caution": "Some of these results are doubtful; see the notes after them.", "values": {"electronic permittivity": 54.5, "refractive index": 7.38, "birefringence": 0.0}, "vCPU_hours": 0.037, "longest_run": "BLYP DFPT Γ-point phonons, permittivity and Born charges with their ground state (2 atoms, 9×9×9 k-mesh, 12×12×12 non-uniform k-mesh for the field's response in a reduced basis): 33 s on 4 vCPUs (Intel Xeon)", "notes_on_the_results": {"notes": ["In BLYP, whose gaps are usually too narrow, the least direct gap is only 0.71 eV, so the index and the figures that follow from it may be too large.", "A vibration at Γ is imaginary, at 117i cm⁻¹, so in BLYP the crystal would distort, unless zero-point motion or heat holds it."]}}, {"method": "PBE", "program": "dft", "structure_from": "PBE", "calculation": "the dielectric response", "qualified_as": {"refractive index": "of the electrons alone, at long wavelengths", "birefringence": "of the electrons alone, at long wavelengths; in size"}, "caution": "Some of these results are doubtful; see the notes after them.", "values": {"electronic permittivity": 76.3, "refractive index": 8.74, "birefringence": 0.0}, "vCPU_hours": 0.084, "longest_run": "PBE DFPT Γ-point phonons, permittivity and Born charges with their ground state (2 atoms, 9×9×9 k-mesh, 16×16×16 non-uniform k-mesh for the field's response in a reduced basis): 76 s on 4 vCPUs (Intel Xeon)", "notes_on_the_results": {"notes": ["In PBE, whose gaps are usually too narrow, the least direct gap is only 0.38 eV, so the index and the figures that follow from it may be too large.", "A vibration at Γ is imaginary, at 100i cm⁻¹, so in PBE the crystal would distort, unless zero-point motion or heat holds it."]}}, {"method": "revPBE", "program": "dft", "structure_from": "revPBE", "calculation": "the dielectric response", "qualified_as": {"refractive index": "of the electrons alone, at long wavelengths", "birefringence": "of the electrons alone, at long wavelengths; in size"}, "caution": "Some of these results are doubtful; see the notes after them.", "values": {"electronic permittivity": 71.1, "refractive index": 8.43, "birefringence": 0.0}, "vCPU_hours": 0.087, "longest_run": "revPBE DFPT Γ-point phonons, permittivity and Born charges with their ground state (2 atoms, 9×9×9 k-mesh, 16×16×16 non-uniform k-mesh for the field's response in a reduced basis): 78 s on 4 vCPUs (Intel Xeon)", "notes_on_the_results": {"notes": ["In revPBE, whose gaps are usually too narrow, the least direct gap is only 0.43 eV, so the index and the figures that follow from it may be too large.", "A vibration at Γ is imaginary, at 103i cm⁻¹, so in revPBE the crystal would distort, unless zero-point motion or heat holds it."]}}, {"method": "RPBE", "program": "dft", "structure_from": "RPBE", "calculation": "the dielectric response", "qualified_as": {"refractive index": "of the electrons alone, at long wavelengths", "birefringence": "of the electrons alone, at long wavelengths; in size"}, "caution": "Some of these results are doubtful; see the notes after them.", "values": {"electronic permittivity": 69.1, "refractive index": 8.31, "birefringence": 0.0}, "vCPU_hours": 0.086, "longest_run": "RPBE DFPT Γ-point phonons, permittivity and Born charges with their ground state (2 atoms, 9×9×9 k-mesh, 16×16×16 non-uniform k-mesh for the field's response in a reduced basis): 77 s on 4 vCPUs (Intel Xeon)", "notes_on_the_results": {"notes": ["In RPBE, whose gaps are usually too narrow, the least direct gap is only 0.45 eV, so the index and the figures that follow from it may be too large.", "A vibration at Γ is imaginary, at 105i cm⁻¹, so in RPBE the crystal would distort, unless zero-point motion or heat holds it."]}}], "hybrid functionals": [{"method": "HSE06", "program": "dft", "structure_from": "HSE06", "calculation": "the dielectric response", "qualified_as": {"refractive index": "of the electrons alone, at long wavelengths", "birefringence": "of the electrons alone, at long wavelengths; in size"}, "caution": "Some of these results are doubtful; see the notes after them.", "values": {"electronic permittivity": 65.3, "refractive index": 8.08, "birefringence": 0.0}, "vCPU_hours": 0.66, "longest_run": "HSE06 DFPT permittivity and Born charges with their ground state (2 atoms, 5×5×5 k-mesh, 16×16×16 non-uniform k-mesh for the field's response in a reduced basis, 3×3×3 k-mesh for the exact exchange in that response): 74 s on 16 vCPUs (AMD EPYC)", "notes_on_the_results": {"notes": ["A vibration at Γ is imaginary, at 120i cm⁻¹, so in HSE06 the crystal would distort, unless zero-point motion or heat holds it."]}}, {"method": "HSEsol", "program": "dft", "structure_from": "HSEsol", "calculation": "the dielectric response", "qualified_as": {"refractive index": "of the electrons alone, at long wavelengths", "birefringence": "of the electrons alone, at long wavelengths; in size"}, "values": {"electronic permittivity": 74.9, "refractive index": 8.65, "birefringence": 0.0}, "vCPU_hours": 0.74, "longest_run": "HSEsol DFPT permittivity and Born charges with their ground state (2 atoms, 6×6×6 k-mesh, 18×18×18 non-uniform k-mesh for the field's response in a reduced basis, 3×3×3 k-mesh for the exact exchange in that response): 78 s on 16 vCPUs (AMD EPYC)", "notes_on_the_results": {"notes": ["A vibration at Γ is imaginary, at 118i cm⁻¹, so in HSEsol the crystal would distort, unless zero-point motion or heat holds it."]}}]}, "without_a_value": [{"methods": ["the dielectric response, on r²SCAN+rVV10"], "why": "It ran, and gave no value of this that we count. Its report says: This tool's values are printed only as calculated, and are too unsure to count as results. In r²SCAN+rVV10 the least direct gap is only 0.12 eV, under our limit of 0.3 eV, below which the response to a field may not be converged."}, {"methods": ["a repeat of the dielectric response, on r²SCAN+rVV10"], "why": "It ran, and gave no value of this that we count."}, {"methods": ["the dielectric response, on HSE06+D3"], "why": "It ran, and gave no value of this that we count. Its report says: This tool's values are printed only as calculated, and are too unsure to count as results. In HSE06 the least direct gap is under our limit of 0.3 eV, below which the response to a field may not be converged."}, {"methods": ["the dielectric response, on PBE0", "the dielectric response, on B3LYP", "the dielectric response, on r²SCANh", "the dielectric response, on r²SCAN0"], "why": "It ran, and gave no value of this that we count. Its report says: This tool's values are printed only as calculated, and are too unsure to count as results. The response to a field didn't converge with the k-points of our usual mesh, nor with those of a finer one."}, {"methods": ["the dielectric response, on LDA"], "why": "It ran, and gave no value of this that we count. Its report says: This tool's values are printed only as calculated, and are too unsure to count as results. In LDA the least direct gap is only 0.16 eV, which is under the limit that we set for relying on the response to a field."}, {"methods": ["the dielectric response, on PBEsol"], "why": "It ran, and gave no value of this that we count. Its report says: This tool's values are printed only as calculated, and are too unsure to count as results. In PBEsol the least direct gap is only 0.20 eV, which is under the limit that we set for relying on the response to a field."}, {"methods": ["the dielectric response, on revPBE+D3"], "why": "It ran, and gave no value of this that we count. Its report says: This tool's values are printed only as calculated, and are too unsure to count as results. In revPBE+D3 the least direct gap is only 0.11 eV, which is under the limit that we set for relying on the response to a field."}, {"methods": ["the dielectric response, on r²SCAN"], "why": "It ran, and gave no value of this that we count. Its report says: This tool's values are printed only as calculated, and are too unsure to count as results. In r²SCAN the least direct gap is only 0.19 eV, which is under the limit that we set for relying on the response to a field."}, {"methods": ["the dielectric response, on r²SCAN+D3"], "why": "It ran, and gave no value of this that we count. Its report says: This tool's values are printed only as calculated, and are too unsure to count as results. In r²SCAN+D3 the least direct gap is only 0.11 eV, which is under the limit that we set for relying on the response to a field."}, {"methods": ["the dielectric response, on r²SCAN+D4"], "why": "It ran, and gave no value of this that we count. Its report says: This tool's values are printed only as calculated, and are too unsure to count as results. In r²SCAN+D4 the least direct gap is only 0.13 eV, which is under the limit that we set for relying on the response to a field."}, {"methods": ["the dielectric response, on PBE+D3"], "why": "It ran, and gave no value of this that we count. Its report says: This tool's values are printed only as calculated, and are too unsure to count as results. In PBE+D3 the least direct gap is only 0.22 eV, which is under the limit that we set for relying on the response to a field."}], "notes_on_the_results": {"notes_on_several_methods": [{"methods": "all", "note": "The static permittivity is too unsure to count as a result."}]}}